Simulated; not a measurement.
{"formula": "TiO2", "space_group": "I4_1/amd", "property": "point defect", "of": {"defect": "interstitial Mn"}, "method": {"name": "HSE06 supercell at one k-point, with the atoms relaxed from where r²SCAN left them after a search in PBEsol, and corrected for its size, with r²SCAN's changes of energy in a larger supercell of 144 atoms", "program": "VASP 6.6.1, with our DFT code for the band gap and the permittivities, and pydefect 0.10.1 for the correction", "known_error": "Twelve levels of V to Ni in five semiconductors, none an oxide or halide, lay 0.2 eV too near the valence band on average and up to 0.75; those tests had no larger supercell and no relaxation in the hybrid. This method failed a later check on impurities of many sorts, though it would have passed without the cases in Ge. It missed 11 of 52 measured levels, and we allowed at most a fifth. With each missed one put at a band edge, it was off by 17% of the gap on average, and a guess of mid-gap by 24%. That leaves out 54 more, which it hadn't settled or hadn't been run for. Of the 33 in hosts other than Ge it missed 2, and was off by 9%, against that guess's 24%."}, "notes": ["Charges from +7 to +1 were calculated, in a supercell of 72 atoms whose images lie 9.6 Å apart. There, at one mean-value k-point, away from Γ, VASP relaxed 44 defect structures with PBEsol, and then, with r²SCAN, the best at each charge that the defect held. A relaxation stops, often at its first step in the second functional, once it is predicted to gain under 4 meV more in the first or 8 meV in the second, and that gain is counted. One that runs out of steps may have up to 50 meV left. The size correction (after Kumagai and Oba) uses a static permittivity of 27 to 57 by axis.", "Only its likeliest places were calculated, so a lower one may have been missed.", "The remaining notes are on the crystal's structure and ground state.", "The gap in r²SCAN is typically 20 to 30% too narrow, by our tests."], "caution": "Some of these results are doubtful; see the notes after them.", "structure": {"origin_choice": 2, "cell": {"a": 3.778, "c": 9.583}, "sites": [["Ti", "4a", 0, 0.75, 0.125], ["O", "8e", 0, 0.25, 0.0823]], "relaxed_in": "r²SCAN", "starting_structure": "a measured one from the Crystallography Open Database"}, "values": {"stable_charges": null, "transition_levels": null}, "ground_state": {"method": "r²SCAN", "program": "our DFT code", "energy_above_hull_meV_per_atom": 0, "magnetic_order": "none"}, "notes_on_the_results": {"notes": ["VASP then relaxed the perfect cell and eight of the defect's structures in HSE06, on the same lattice. The perfect cell's atoms moved by up to 0.01 Å, which gained 0.04 eV, and the defect's structures were given the same moves beforehand. The valence-band top is the perfect cell's highest level, moved by r²SCAN's step from its k-point to the true top. The gap of 3.68 eV is HSE06's by our DFT code on r²SCAN's structure, plus the 0.04 eV by which relaxing widened it at the cell's k-point.", "With r²SCAN, VASP also relaxed the states that are stable or nearly so in a larger supercell, of 144 atoms whose images lie 12.2 Å apart, and corrected them likewise. That changed their energies by +0.55 eV at +6, +0.20 eV at +5, +0.15 eV at +4, +0.02 eV at +3 and +0.01 eV at +2. HSE06 wasn't run in that cell, and its energies at those charges are given the same changes. A still larger cell might move a level by up to as much again, either way.", "Its levels in HSE06 aren't settled, since not every run finished soundly.", "Counting from the valence-band top, the study from r²SCAN's energies, in HSE06's gap of 3.64 eV on r²SCAN's structure, has (+6/+5) at 0.42 eV; (+5/+4) at 1.03 eV; (+4/+3) at 1.63 eV; (+3/+2) at 3.42 eV; (+2/+1) not settled; (+1/0) not settled. Not all of that study's levels are settled.", "These further numbers aren't settled. By HSE06's own states, at +7, +6, +5, +4, +3, +2 and +1, (+7/+4) lies 0.89 eV above the valence-band top, and (+4/+3) lies 1.27 eV above the valence-band top.", "This defect has settled charges or levels only in r²SCAN, so no other functional confirms them.", "Across a series of dopants between the atoms in this crystal, r²SCAN, HSE06 and DD-RSH-CAM mostly agree on the trend of the levels that all three give as values. Among 14 dopants, 55 pairs of those levels have the same charges and lie at least 5% of the gap apart in some functional, and all three put 48 of these pairs in the same order. That leaves out any level that one of them doesn't settle, on which they may agree less. On whether a dopant can turn positive, negative, both or neither anywhere in the gap, they agree for 9 of the 9 whose stable charges all three give."]}, "run_times": {"this_property": ["Our DFT code, r²SCAN single point (6 atoms, 147 k-points): 3 s on 4 vCPUs (AMD EPYC).", "Our DFT code, HSE06 single point with band energies (6 atoms, 147 k-points, bands at 5 k-points): 23 s on 16 vCPUs (AMD EPYC).", "Our DFT code, r²SCAN single point with band energies (6 atoms, 243 k-points, bands at 4 k-points): 7 s on 4 vCPUs (AMD EPYC).", "Our DFT code, r²SCAN DFPT Γ-point phonons, permittivity and Born charges with their ground state (6 atoms, 200 k-points, further k-points of its own for the field's response): 23 s on 4 vCPUs (Intel Xeon).", "pydefect, finite-size charge corrections, 65 runs: 1 to 3 s each on 4 vCPUs (AMD EPYC), summing to 2.5 min.", "Its runs, timed or not, include those on the perfect crystal, and the semilocal search for the defect's structures."]}}